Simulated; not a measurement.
{"formula": "Na2PmAcTe4", "space_group": "P2/m", "property": "band gap", "method": {"name": "HSE06, without phonons or spin–orbit coupling, but for the values that name the coupling", "program": "our DFT code", "known_error": "In our tests on six semiconductors with 4f electrons in the core, HSE06's gap was narrower than the measured one, mostly an edge of absorption, by 0.35 eV on average and by up to 0.6."}, "notes": ["HSE06's band edges were sought on its k-mesh, at points where the ground state's bands lie at or near their edges, and where its own levels pointed to a narrower gap. So a place that symmetry doesn't fix is usually taken from those bands, and is only rough.", "Real 4f levels can lie within the gap, and absorb light below it.", "Coordinates of k are in the reciprocal axes of the conventional cell.", "The remaining notes are on the crystal's structure and ground state.", "Pm is calculated as trivalent, with its 4f electrons held in the core, so their moment and levels are left out. Its PAW file is pslibrary's, regenerated with an added f projector that was set by agreement with VASP.", "The ground state's values with spin–orbit coupling are our DFT code's without it, plus the changes that VASP finds in r²SCAN, since our DFT code can't add it with our PAW files that hold 4f electrons in the core."], "caution": "The crystal's structure or ground state is in some doubt; see the notes after the results.", "structure": {"cell": {"a": 7.902, "b": 4.617, "c": 8.014, "beta": 109.7}, "sites": [["Na", "1a", 0, 0, 0], ["Na", "1f", 0, 0.5, 0.5], ["Pm", "1e", 0.5, 0.5, 0], ["Ac", "1g", 0.5, 0, 0.5], ["Te", "2m", 0.2565, 0, 0.7632], ["Te", "2n", 0.2496, 0.5, 0.2378]], "relaxed_in": "r²SCAN+rVV10", "starting_structure": "a calculated one from the Alexandria database"}, "values": {"band_gap_eV": 1.99, "gap_type": "indirect", "valence_top_at": "near k = (0.04, 0.03, −0.16)", "conduction_bottom_at": "zone-boundary point k = (0.5, 0.5, −0.5)", "least_direct_gap_eV": 2.02, "least_direct_gap_at": "Γ", "band_gap_with_spin_orbit_eV": 1.73, "least_direct_gap_with_spin_orbit_eV": 1.75}, "ground_state": {"method": "r²SCAN+rVV10", "program": "our DFT code", "energy_above_hull_meV_per_atom": 9, "band_gap_eV": 1.66, "band_gap_with_spin_orbit_eV": 1.4, "magnetic_order_without_4f_moments": "none"}, "notes_on_the_results": {"notes": ["The gap with spin–orbit coupling is HSE06's, less the 0.26 eV that the coupling takes from the gap in VASP's r²SCAN on this structure. That is only an estimate, and may be too wide, since VASP's band edges weren't searched for. The least direct gap with it is estimated in the same way. The coupling can't be added in our DFT code, since our PAW files with 4f electrons in the core are only scalar-relativistic.", "The remaining notes are on the crystal's structure and ground state.", "The ground state's band edges weren't searched for again with spin–orbit coupling, so its gap with that may be too wide."]}, "run_times": {"this_property": ["Our DFT code, HSE06 single point with band energies (8 atoms, 45 k-points, bands at 8 k-points): 8.1 min on 16 vCPUs (Intel Xeon)."]}}